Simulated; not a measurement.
{"formula": "RbBa2P5O15", "space_group": "Pc", "property": "relaxed structure and ground state", "method": {"name": "r²SCAN", "program": "dft", "in_general": "The crystal is relaxed with density functional theory in a plane-wave PAW code, using r²SCAN, a meta-GGA functional, with spin. DFT starts from a learned potential's guess (PET-MAD or PET-OMat) where that lies near the starting structure, and from the starting structure too where the guess goes far. A few collinear magnetic orders are tried wherever a moment survives, and the relaxation keeps the starting symmetry unless such an order lowers it. All this is at 0 K, for perfectly ordered crystals, without zero-point energy, spin–orbit coupling, a Hubbard U or long-range dispersion forces."}, "values": {"volume_Å3_per_atom": 15.16, "density_g_per_cm3": 3.6, "formation_energy_eV_per_atom": -2.672, "cohesive_energy_eV_per_atom": 5.47, "band_gap_eV": 6.0, "least_direct_gap_eV": 6.03, "magnetic_order": "none"}, "structure": {"cell": {"a": 8.716, "b": 7.334, "c": 13.935, "beta": 128.48}, "sites": [["Rb", "2a", 0, 0.1412, 0.0004], ["Ba", "2a", 0.1829, 0.3402, 0.3788], ["Ba", "2a", 0.5922, 0.3707, 0.2904], ["P", "2a", 0.0921, 0.3933, 0.6082], ["P", "2a", 0.3924, 0.158, 0.985], ["P", "2a", 0.4161, 0.152, 0.7836], ["P", "2a", 0.7601, 0.3456, 0.6195], ["P", "2a", 0.8058, 0.0494, 0.1866], ["O", "2a", 0.1987, 0.455, 0.1986], ["O", "2a", 0.2353, 0.2242, 0.646], ["O", "2a", 0.2953, 0.013, 0.4789], ["O", "2a", 0.3289, 0.2117, 0.8533], ["O", "2a", 0.361, 0.3239, 0.0338], ["O", "2a", 0.4242, 0.049, 0.2773], ["O", "2a", 0.5777, 0.3591, 0.4899], ["O", "2a", 0.5896, 0.2674, 0.8291], ["O", "2a", 0.621, 0.1231, 0.0555], ["O", "2a", 0.7587, 0.1634, 0.6816], ["O", "2a", 0.8112, 0.1244, 0.2882], ["O", "2a", 0.8167, 0.4961, 0.7075], ["O", "2a", 0.9364, 0.2987, 0.616], ["O", "2a", 0.979, 0.0825, 0.1922], ["O", "2a", 0.9947, 0.435, 0.4769]], "relaxed_in": "r²SCAN", "starting_structure": "a measured one from the Crystallography Open Database", "before_relaxation": {"space_group": "Pc", "cell": {"a": 8.681, "b": 7.312, "c": 13.837, "beta": 128.5}, "sites": [["Rb", "2a", 0, 0.1419, 0], ["Ba", "2a", 0.1846, 0.3415, 0.3802], ["Ba", "2a", 0.5922, 0.3731, 0.2901], ["P", "2a", 0.092, 0.395, 0.6084], ["P", "2a", 0.3895, 0.158, 0.984], ["P", "2a", 0.4145, 0.1497, 0.7819], ["P", "2a", 0.761, 0.3446, 0.6209], ["P", "2a", 0.8058, 0.0506, 0.1867], ["O", "2a", 0.1997, 0.4541, 0.1991], ["O", "2a", 0.2359, 0.2261, 0.6442], ["O", "2a", 0.291, 0.0118, 0.4781], ["O", "2a", 0.3274, 0.2117, 0.851], ["O", "2a", 0.3575, 0.3255, 0.0327], ["O", "2a", 0.4195, 0.0506, 0.2748], ["O", "2a", 0.5796, 0.3578, 0.4915], ["O", "2a", 0.5911, 0.2612, 0.8286], ["O", "2a", 0.6195, 0.1222, 0.0555], ["O", "2a", 0.7635, 0.1626, 0.6838], ["O", "2a", 0.8168, 0.1234, 0.2912], ["O", "2a", 0.8184, 0.4955, 0.7093], ["O", "2a", 0.9381, 0.2991, 0.6175], ["O", "2a", 0.9764, 0.0848, 0.1891], ["O", "2a", 0.9928, 0.4389, 0.4768]]}}, "measured": ["Measured at 173 K: a = 8.681 Å, b = 7.312 Å, c = 13.837 Å and β = 128.50° (Zhao et al., Journal of the American Chemical Society, 2014; COD 4121993). The relaxed volume is 1.4% larger. In the measured cell, the relaxed fractional coordinates put every atom within 0.05 Å of its measured place."], "notes_on_the_results": {"notes": ["Relaxed RbBa₂P₅O₁₅: space group Pc, 46 atoms in the primitive cell, 15.16 Å³ per atom, 3.60 g/cm³", "Neighbours: Rb has 10 O at 2.82 to 3.54 Å [2 more O at 3.80 to 3.83 Å]. Ba1 and Ba2 have 8 O at 2.64 to 3.08 Å [more O from 3.56 Å]. P1, P2, P3, P4 and P5 have 4 O at 1.48 to 1.64 Å. O1, O5 and O15 have 1 P at 1.49 to 1.50 Å, 2 Ba at 2.73 to 3.00 Å and 1 Rb at 3.12 to 3.18 Å. O2 and O10 have 2 P at 1.60 to 1.64 Å (129 to 139° apart) and 1 Rb at 3.21 to 3.54 Å. O3, O8 and O14 have 1 P at 1.48 to 1.49 Å, 1 Ba at 2.64 to 2.78 Å and 1 Rb at 2.82 to 2.99 Å. O4, O9 and O13 have 2 P at 1.59 to 1.62 Å (132 to 142° apart). O6 has 1 P at 1.48 Å, 1 Ba at 2.72 Å and 1 Rb at 3.36 Å. O7 and O12 have 1 P at 1.49 Å and 2 Ba at 2.76 to 2.99 Å. O11 has 1 P at 1.49 Å, 2 Ba at 2.64 and 3.08 Å and 1 Rb at 3.03 Å. The shortest Ba–P distance is 3.40 Å and Rb–P 3.56 Å.", "Formation energy: −2.672 eV per atom, from bcc Rb (space group Im-3m), bcc Ba (space group Im-3m), black P (space group Cmce; measured enthalpies usually start from red P or else from white P, which lies higher) and O₂ molecules.", "Magnetism: no moments survive from a start with parallel spins.", "Band gap (r²SCAN): 6.00 eV, indirect, from the zone-boundary point k = (0.5, 0.5, 0) to Γ. The least direct gap is 6.03 eV, at Γ. Here k is in the reciprocal axes of the conventional cell."]}, "run_times": {"this_calculation": ["The learned potential PET-MAD, first guess at the structure, which DFT may not use (46 atoms): 21 s on 4 vCPUs (AMD EPYC).", "r²SCAN single point, 2 runs (46 atoms): 28 s (75 k-points) and 71 s (18 k-points, spin-polarised) on 16 vCPUs.", "r²SCAN relaxation (46 atoms, 18 k-points, 8 steps): 27 s on 16 vCPUs (AMD EPYC).", "r²SCAN single point with band energies, 2 runs (46 atoms, 18 k-points): 41 s (bands at 60 k-points) and 94 s (bands at 21 k-points) on 16 vCPUs.", "Together these used 71 vCPU-minutes."]}}